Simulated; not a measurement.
{"formula": "RbCaF3", "space_group": "Pm-3m", "property": "relaxed structure and ground state", "method": {"name": "MS2", "program": "VASP 6.6.1", "in_general": "The crystal is relaxed with density functional theory in VASP, a plane-wave PAW code, using MS2, a meta-GGA functional, with spin. DFT starts from a learned potential's guess (PET-MAD or PET-OMat) where that lies near the starting structure, and from the starting structure too where the guess goes far. A few collinear magnetic orders are tried wherever a moment survives, and the relaxation keeps the starting symmetry unless such an order lowers it. All this is at 0 K, for perfectly ordered crystals, without zero-point energy, spin–orbit coupling, a Hubbard U or long-range dispersion forces. VASP gives the energies, forces and stresses, and our own optimiser moves the atoms and the cell, with the stress corrected for the finite cutoff. In our tests, runs on one structure settled in states up to 0.17 eV per atom apart, and volumes were up to 8% too small."}, "structure": {"cell": {"a": 4.458}, "sites": [["Rb", "1a", 0, 0, 0], ["Ca", "1b", 0.5, 0.5, 0.5], ["F", "3c", 0, 0.5, 0.5]], "relaxed_in": "MS2", "starting_structure": "a measured one from the Crystallography Open Database", "before_relaxation": {"space_group": "Pm-3m", "cell": {"a": 4.445}, "sites": [["Rb", "1a", 0, 0, 0], ["Ca", "1b", 0.5, 0.5, 0.5], ["F", "3c", 0, 0.5, 0.5]]}}, "values": {"volume_Å3_per_atom": 17.72, "density_g_per_cm3": 3.42, "formation_energy_eV_per_atom": -3.434, "band_gap_eV": 6.93, "least_direct_gap_eV": 7.08, "magnetic_order": "none"}, "measured": ["Measured at an unlisted temperature: a = 4.445 Å (Journal of Physics C 14, 1713, 1981; COD 1530112). The relaxed volume is 0.9% larger."], "notes_on_the_results": {"notes": ["Relaxed RbCaF₃: space group Pm-3m, 5 atoms in the primitive cell, 17.72 Å³ per atom, 3.42 g/cm³", "Neighbours: Rb has 12 F at 3.15 Å [RbF₁₂ cuboctahedron]. Ca has 6 F at 2.23 Å [CaF₆ octahedron]. F has 2 Ca at 2.23 Å (180° apart) and 4 Rb at 3.15 Å. The shortest Rb–Ca distance is 3.86 Å.", "Formation energy: −3.434 eV per atom, from bcc Rb (space group Im-3m), fcc Ca (space group Fm-3m) and F₂ molecules.", "Magnetism: no moments survive from a start with parallel spins.", "Band gap (MS2): 6.93 eV, indirect, from R to Γ. The least direct gap is 7.08 eV, at Γ."]}, "run_times": {"this_calculation": ["VASP, MS2 single point, 2 runs (5 atoms): 27 s (256 k-points) and 50 s (54 k-points, spin-polarised, light settings) on 4 vCPUs.", "The learned potential PET-OMat, finite-difference Hessian to precondition DFT's relaxation (5 atoms): 10 s on 4 vCPUs (AMD EPYC).", "VASP, MS2 relaxation (5 atoms, 54 k-points, 3 steps): 58 s on 4 vCPUs (AMD EPYC).", "VASP, MS2 single point with band energies (5 atoms, 5×5×5 k-mesh, bands at 77 k-points): 91 s on 4 vCPUs (AMD EPYC).", "Together these used 16 vCPU-minutes."]}}